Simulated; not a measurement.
{"film": "amorphous InGaZnO₄ of low density (5.53 g/cm³)", "defect": "one added H", "method": "Plane-wave PAW DFT in VASP 6.6.1, with the potentials In_d, Ga_d_GW, Zn, O and H, at 450 eV, in a periodic amorphous cell of about 72 metal atoms, made self-consistent at the one k-point (¼, ¼, ¼). Each run begins with a rough one in PBEsol, which in a charged cell gives a BRMIX warning, as it starts from neutral atoms. Every run is a single point at a structure that r²SCAN relaxed in our DFT code, in a cell that a learned potential had quenched. A defect's structure is a minimum from a search about one site. It needn't be the lowest there, nor its charge the stable one. The cell has one defect for about 100 O, and a uniform background cancels any charge. Its O are matched to the perfect film's by the least movement, which also names any vacant site, and a distance from the defect is from the nearest of that site and its H. r²SCAN and LAK are meta-GGAs, and HSE06 is a screened hybrid. A quadrupole coupling, as NMR sees it, is C_Q = eQV_zz/h, where V_zz is the largest principal value in size of the electric field gradient at the nucleus, with the atoms at rest and no spin. η is that tensor's asymmetry, from 0 to 1, and near 1 the sign of C_Q means little. Q is 2.85783 for ²H, −25.58 for ¹⁷O, 772 for ¹¹⁵In, 107 for ⁷¹Ga and 122 for ⁶⁷Zn, in mb (Pyykkö, Mol. Phys. 116, 1328, 2018), the last good to 8%. The cores are frozen, so their polarisation is left out. The atoms described are any H, any hydroxyl's O, the nearest metal to any H on metal and, where electrons are trapped, the nearby metal or pair of metals whose spheres gain most s electrons in r²SCAN. Beside an H, those must also match the metals that hold the electrons in our DFT code. If that leaves no O or no metal, the most changed one is added, which is that within 4 Å whose 1s level the defect moves most, up or down. In, Ga and Zn count as bonded to O within 2.65, 2.35 and 2.5 Å, and to H within 2.45, 2.2 and 2.25, and H to O within 1.3.", "film's_making": "The film is modelled by 8 cubic, periodic and stoichiometric cells of 168 atoms, with no surface and no hydrogen of their own. A learned potential cooled each from a melt, at 10 K/ps from 1,900 to 700 K, in a swollen box that it then released, which left it less dense, with wider voids. r²SCAN relaxed the cells to zero pressure, though a cube keeps a shear stress of about 1 GPa, and aged them: it put a vacancy (neutral, and +2) or a proton at each O, or a hydride beside each metal atom, relaxed, undid that and relaxed again, and kept any form that was over 0.04 eV lower with no O–O or metal–metal bond. A wider search can still find lower ones. A sputtered or ALD film isn't made so, and its structure may differ.", "known_errors": "Against PySCF's r²SCAN with all electrons in 11 small molecules, the gradients at In, Ga and Zn were on average 10 to 12% too small with the usual potentials, and 2 to 4% with semicore ones, which free the next s and p shells. With either they were about 4% too small at O, and 3% too large at H. In four cells of amorphous InGaZnO₄, semicore potentials raised In's by 10%, Ga's by 9% and Zn's by 4%. No value here is corrected for that. In five defects' cells with the usual potentials, a cutoff of 600 eV or four k-points moved an element's in r²SCAN by under 1% on average. No larger cell was tried, and no second code has repeated a film.", "lab_check": "Against seven measured couplings of Zn, Ga and O in crystalline oxides and hydroxides, r²SCAN's median miss was 20%, which misses our bar of 15%, LAK's 20% and HSE06's 18%. r²SCAN's were 20 to 26% too small at three Ga, 43% at the one Zn, and up to 17% too large at three O. With semicore potentials, which we tried afterwards, its median miss was 18%. We found none at In or H, or in a film.", "series": "Quadrupole couplings: added H atoms in amorphous InGaZnO₄ of low density (5.53 g/cm³)", "cell": {"name": "cell 5, site 166", "atoms_with_no_defect": "In24 Ga24 Zn24 O96", "side_Å": 13.09, "film's_density_g/cm³": 5.53}, "charge": "−1", "hydrogen_is": "H on metal", "atoms_within_4_Å_of_the_defect_or_described_below,_by_their_numbers_in_this_cell,_xyz_in_Å": "H 168: 0.00 0.00 0.00; Zn 69: -0.46 0.70 1.39; Zn 52: 1.46 -0.65 -0.71; In 17: -1.53 -0.81 -1.52; O 77: 0.32 -0.60 -2.39; O 80: -1.95 -1.95 0.21; O 141: 2.12 -1.71 0.78; O 133: -2.50 0.99 -0.95; O 79: -0.90 2.60 0.89; O 166: 2.01 2.10 0.25; O 145: 0.90 0.95 2.82; O 109: -1.72 -0.25 2.58; Ga 34: -1.75 2.65 -0.79; Zn 53: 0.18 1.38 -3.18; O 112: 3.26 -0.58 -1.38; Ga 35: -2.77 -1.53 1.78; O 144: -0.52 2.96 -2.06; Zn 57: 0.86 3.47 1.03; Ga 43: 2.66 1.68 1.98; Zn 50: -1.19 -3.70 0.04", "about_this_form": ["This form came from a search for H on metal, which usually isn't the lowest at this charge: in r²SCAN a hydroxyl beside a metal–metal bond is often lower."], "nuclei": [{"nucleus": "²H of atom 168", "is": "an H on metal", "neighbours_(and_how_many_O_each_metal_has)": "Zn at 1.63 Å (3 O), Zn at 1.74 Å (3 O), In at 2.30 Å (4 O); nearest O at 2.49 and 2.76 Å", "C_Q_MHz": {"r²SCAN": 0.069, "LAK": 0.071, "HSE06": 0.072}, "η": {"r²SCAN": 0.46, "LAK": 0.47, "HSE06": 0.46}}, {"nucleus": "¹⁷O of atom 166", "is": "the most changed O within 4 Å", "neighbours_(and_how_many_O_each_metal_has)": "Ga at 1.89 Å (5 O), Zn at 1.94 Å (4 O), Zn at 1.95 Å (4 O)", "from_the_defect_Å": 2.92, "in_the_perfect_film": "Ga at 1.91 Å (5 O), Zn at 2.01 Å (4 O), Zn at 2.03 Å (4 O), Zn at 2.19 Å (5 O)", "moved_from_there_Å": 0.41, "in_the_perfect_film_in_r²SCAN": {"C_Q_MHz": 4.24, "η": 0.28}, "C_Q_MHz": {"r²SCAN": -4.88, "LAK": -4.68, "HSE06": -5.01}, "η": {"r²SCAN": 0.92, "LAK": 0.92, "HSE06": 0.92}}, {"nucleus": "⁶⁷Zn of atom 69", "is": "the nearest metal to an H on metal", "neighbours": "O at 1.97, 1.99 and 2.02 Å; H at 1.63 Å; nearest metal Zn at 2.77 Å", "from_the_defect_Å": 1.63, "in_the_perfect_film": "O at 1.88, 1.88 and 2.00 Å; nearest metal Zn at 2.71 Å", "moved_from_there_Å": 0.63, "in_the_perfect_film_in_r²SCAN": {"C_Q_MHz": 48.2, "η": 0.67}, "C_Q_MHz": {"r²SCAN": 11.1, "LAK": -11.3, "HSE06": -11.7}, "η": {"r²SCAN": 0.98, "LAK": 0.99, "HSE06": 0.97}}], "other_atoms_within_4_Å": {"columns": "the atom (and its neighbours), its distance from the defect in Å, C_Q in MHz in the perfect film in r²SCAN, the same here in r²SCAN, LAK and HSE06, and η here in r²SCAN", "rows": ["Zn 52 (3 O and 1 H, was 4 O) 1.74 14.4 37.6 38.5 38.6 0.14", "In 17 (4 O and 1 H, was 4 O) 2.30 -276 194 191 204 0.80", "O 77 (InZn3) 2.49 -2.48 -2.90 -2.64 -3.15 0.36", "O 80 (InGaZn) 2.76 5.20 5.79 5.38 6.00 0.57", "O 141 (InZn2) 2.83 -5.19 4.33 4.06 4.48 0.82", "O 133 (In2Ga) 2.85 4.91 5.45 5.10 5.69 0.41", "O 79 (InGaZn2) 2.89 -1.65 1.69 1.59 1.74 0.92", "O 145 (InGaZn2) 3.11 2.57 2.47 2.37 2.55 0.68", "O 109 (GaZn2) 3.11 3.48 3.74 3.48 3.86 0.80", "Ga 34 (4 O) 3.28 18.0 13.3 13.3 13.9 0.65", "Zn 53 (5 O) 3.47 -22.6 -27.4 -28.0 -28.3 0.37", "O 112 (GaZn2, was GaZn3) 3.59 -2.38 3.71 3.41 3.91 0.75", "Ga 35 (4 O) 3.64 -15.5 14.5 14.5 15.2 0.67", "O 144 (Ga2Zn) 3.64 5.58 5.54 5.19 5.73 0.26", "Zn 57 (4 O) 3.72 26.9 29.3 29.8 29.6 0.76", "Ga 43 (5 O) 3.72 -19.1 -19.3 -19.5 -20.3 0.62", "Zn 50 (4 O) 3.88 17.6 18.1 18.4 18.7 0.91"]}, "run_times": ["r²SCAN ground state, with core levels and field gradients, in VASP, 2 runs (168 to 169 atoms): 653 to 986 s each on 16 vCPUs (AMD EPYC, Intel Xeon).", "LAK ground state, with core levels and field gradients, in VASP (169 atoms): 644 s on 16 vCPUs (Intel Xeon).", "HSE06 ground state, with core levels and field gradients, in VASP (169 atoms): 3,803 s on 16 vCPUs (AMD EPYC)."]}